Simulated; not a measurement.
{"defect": "As in place of Al", "place": "5.8 Å into the amorphous Al₂O₃ from interface 1, the upper cation-terminated (001) face of In₀.₅Ga₀.₅As under Al₂O₃", "stack": "Al₂O₃ on cation-terminated In₀.₅Ga₀.₅As(001)", "series": ["As on the Al site of amorphous Al₂O₃ in a stack of Al₂O₃ on cation-terminated In₀.₅Ga₀.₅As(001), by its depth at interface 1, the upper cation-terminated (001) face of In₀.₅Ga₀.₅As under Al₂O₃"], "model": "The clean cell has 262 atoms and is 11.8 × 11.7 Å in the plane. It repeats 19 Å of In₀.₅Ga₀.₅As and 13 Å of amorphous Al₂O₃, with no vacuum. The cell is a periodic stack of 19 Å of In₀.₅Ga₀.₅As(001), at its own r²SCAN lattice in the plane, and 13 Å of amorphous Al₂O₃, of about 3.2 g/cm³. The alloy is ordered, with In and Ga in alternate planes that are normal to the interface. The channel's two faces have 19 In–O, 14 Ga–O and 2 Ga–H bonds. The film has just enough oxygen to close every shell. The learned potentials NEP89 and PET-MAD melted the film and cooled it over about 140 ps, with restraints that kept the faces' chosen bonds, the layers and a small dipole, and kept it from crystallising. It was chosen from several such quenches for a clean gap and a weak field in the channel, in r²SCAN. r²SCAN made and undid 12 defects in it, to let it settle, and relaxed its atoms and its period. A real interface has many local structures, and this is only one model. The disorder of so small a cell leaves a built-in field of about 0.5 V/nm in the film, in HSE06, which shifts its levels with depth.", "method": "Plane-wave PAW DFT in our DFT code, with waves that fade out about a cutoff of 510 eV and end at 561, the one k-point (¼, ¼, ¼) and 0.01 eV of Gaussian smearing. The meta-GGA r²SCAN and the screened hybrid HSE06 each relaxed all the atoms, at a fixed lattice. The learned potential PET-MAD, which knows no charge, relaxed 46 starts near this site and proposed 23 forms. Rough neutral single points, and then the relaxed states' orbitals, suggested which charges could be stable with the Fermi level between about -1.6 and 2.5 eV on HSE06's scale below. No charge past ±4 was tried, nor past ±2 in a cell that differs from the clean one only by an O atom or an added H. r²SCAN relaxed the likeliest forms, and some that were built by rule, with the charge +2, +1, 0 or −1. In each charge that it held, it also relaxed any new form among the lowest two that another learned potential found from those forms and 32 or more distortions. That search had two rounds, whose starts and forms are counted together, repeats included. The second had more and other distortions, and handed up to twice as many forms to r²SCAN. HSE06 relaxed the lowest of them and further starts, with the charge +2, +1, 0 or −1. Each charge's lowest state was then solved again, in every functional, with a free spin and a search for lower electronic states. A charge counts only if it stays at the defect. Its periodic images are removed by this study's own solution of Komsa and Pasquarello's model, with a Gaussian charge and a fitted dipole between layers of calculated permittivity, lined up at the far atoms. As a check, HSE06 relaxed each state again in a cell of twice the area, without that search. A layer's band edges are calculated apart, in the same functional on a k-mesh, and lined up by the potential at its inner atoms. They are the bulk material's, and lack a thin layer's confinement, though a monolayer's are those of the lone sheet. A crystal's have r²SCAN's shift from spin–orbit coupling, which nothing else has, and a glass's lie in the tails of its bands. No energy has vibrations or temperature.", "known_errors": "Against 10 measured levels of dangling bonds at Si and SiC under SiO₂, HSE06 was 0.58 eV off on average (28% of the gap). That failed our check, as it did no better between like cases than predicting no change. On Si its +1/0 levels were on average 0.31 eV too low (28%), and its 0/−1 levels 0.13 eV too high (12%). On SiC those of a C adatom over a second-layer C, which may not be the measured centre, were 2.01 eV too high (62%). Against 46 measured levels of main-group defects in bulk crystals, placed in the middle of such stacks' channels, HSE06 gave a value for 43, and was 0.13 eV off on average (7% of the gap). That missed our marks, but beat predicting no change between like cases. Against 24 measured levels of transition metals placed likewise, HSE06 was 0.18 eV off on average (13% of the gap). That passed our check. Against 9 measured levels in insulators, which are less surely assigned, HSE06 gave a value for 7, and was 0.54 eV off on average (8% of the insulator's calculated gap), mostly too low. That missed our marks, but beat predicting no change between like cases. Against 36 measured valence offsets at insulators, HSE06 was 0.73 eV off on average (36% of their size), mostly too low. That missed our marks, but beat predicting no change between like cases. HSE06's isotropic hyperfine couplings were a median of 22% from 9 measured ones. That missed our marks, but beat predicting no change between like cases. This stack's HSE06 barrier for holes from In₀.₅Ga₀.₅As into amorphous Al₂O₃, as a mean over its interfaces, is 0.50 eV (19%) under one laboratory's measurement. This stack's HSE06 barrier for electrons from the valence edge of In₀.₅Ga₀.₅As into amorphous Al₂O₃, as a mean over its interfaces, is 0.08 eV (2%) under the median of 2 laboratories' measurements. A 4×4 k-mesh moved r²SCAN's formation energies of seven defects by up to 0.03 eV (about 1%) in a stack on Si that is 12 Å wide, and a Si vacancy's by 0.18 eV (about 5%) in one of 11 Å. The search for forms had one round unless the method says two, and it can miss a lower one, above all in a glass. After one round, a harder search put some charge over 0.1 eV lower in r²SCAN in 18 of 70 random defects, by 0.55 eV on average (19% of those formation energies) and up to 1.3. After two, a third round did so in 8 of 50 others, by 0.47 eV on average (23% of those formation energies) and up to 1.0. A state with fewer than two unpaired electrons had our DFT code's light search for lower electronic states, and its standard one lowered none of 180 such states. In 139 defects, VASP's r²SCAN levels on the same structures differed by 0.02 eV on average (0.8% of the first layer's HSE06 gap).", "notes": ["In HSE06 these atoms have left their sites in the clean stack, by up to 1.7 Å: in charge 0, O160. The energies and levels of such a charge include that rearrangement.", "In HSE06's charge 0 the atoms that have moved or rebonded reach nearly or right across the cell, so that form may need its own periodic images. ", "The defect may have further levels in its own layer's wider gap, since a charge whose orbital lies in the bands of In₀.₅Ga₀.₅As can't be kept on it here.", "At a level outside the gap of In₀.₅Ga₀.₅As, one of the two charges would in time give its carrier to those bands. It stays at the defect here, since this thin cell's gap is wider or its own atoms hold it."], "conventions": "Edges, levels and orbitals count from each functional's own valence edge of In₀.₅Ga₀.₅As, where that layer comes nearest to the defect. A formation energy has the Fermi level there, and exchanges atoms with grey As and fcc Al. A solid element has its r²SCAN structure, with rVV10 for As, a dense k-mesh, and no spin unless it's Cr, Mn, Fe, Co or Ni. A hybrid's energy for a metal is a doubtful zero, as the program often warned there of an unstable state, and its search lowered Co and Ni by 0.1 to 0.3 eV an atom. Atoms keep their numbers in the clean stack. The near atoms' places count from the defect's centre, with z across the layers. Each is at its periodic image nearest that, so a bond may cross the cell's edge. An IAO charge is an atom's charge in our DFT code's intrinsic atomic orbitals. A distortion includes any shift of whole layers against each other, which so small a cell can exaggerate.", "the_site_in_the_clean_stack_in_HSE06": {"atoms": [{"atom": "Al152", "bonds_angstrom": ["O 1.744", "O 1.765", "O 1.807", "O 1.868", "O 2.276"], "iao_charge": 1.33}]}, "band_edges_eV": {"HSE06": {"In₀.₅Ga₀.₅As": {"valence": 0.0, "conduction": 0.52}, "amorphous Al₂O₃": {"valence": -2.11, "conduction": 3.33}}, "HISS": {"In₀.₅Ga₀.₅As": {"valence": 0.0, "conduction": 0.84}, "amorphous Al₂O₃": {"valence": -2.61, "conduction": 3.9}}, "TASK": {"In₀.₅Ga₀.₅As": {"valence": 0.0, "conduction": 0.83}, "amorphous Al₂O₃": {"valence": -1.63, "conduction": 4.49}}, "r²SCAN": {"In₀.₅Ga₀.₅As": {"valence": 0.0, "conduction": 0.19}, "amorphous Al₂O₃": {"valence": -1.5, "conduction": 2.88}}, "G₀W₀ from HSE06, in the bulk crystal, on HSE06's scale, with no like correction to the defect's levels": {"known_error": "G₀W₀'s edges aren't shown to be better than the hybrids'. It has no vertex terms or vibrations, its gap of Si is 1.41 eV, or 26% over the 1.12 measured at room temperature, and a start from r²SCAN made seven crystals' gaps 6 to 15% narrower.", "In₀.₅Ga₀.₅As": {"valence": -0.53, "conduction": 0.14}}}, "lowest held charges as the Fermi level rises through the gap of In₀.₅Ga₀.₅As": {"HSE06": ["0"], "HISS": ["0"], "TASK": ["0"], "r²SCAN": ["0"]}, "charge_transition_levels": [{"charges": "+2/+1", "eV": {"HSE06": 0.77, "HISS": 1.19, "TASK": 1.07, "r²SCAN": 0.25}, "against In₀.₅Ga₀.₅As": {"over the conduction edge": ["HSE06", "HISS", "TASK", "r²SCAN"]}, "in_HSE06": {"both_charges_can_be_the_lowest": false, "mass_weighted_distortion_angstrom_root_u": 10.8, "note": "The two charges differ in their bonds, so the distortion and any relaxation energy include that rebonding, which may have a barrier.", "from the edges of In₀.₅Ga₀.₅As, eV": {"over_valence": 0.77, "under_conduction": -0.25}, "from the edges of amorphous Al₂O₃, eV": {"over_valence": 2.88, "under_conduction": 2.55}, "eV in a cell of twice the area": 0.76}}, {"charges": "+2/0", "eV": {"HSE06": -0.33, "HISS": -0.07, "TASK": -0.22, "r²SCAN": -0.66}, "against In₀.₅Ga₀.₅As": {"under the valence edge": ["HSE06", "HISS", "TASK", "r²SCAN"]}, "in_HSE06": {"both_charges_can_be_the_lowest": true, "mass_weighted_distortion_angstrom_root_u": 20.6, "note": "The two charges differ in their bonds, so the distortion and any relaxation energy include that rebonding, which may have a barrier.", "from the edges of In₀.₅Ga₀.₅As, eV": {"over_valence": -0.33, "under_conduction": 0.85}, "from the edges of amorphous Al₂O₃, eV": {"over_valence": 1.78, "under_conduction": 3.66}}}, {"charges": "+1/0", "eV": {"HSE06": -1.43, "HISS": -1.32, "TASK": -1.51, "r²SCAN": -1.57}, "against In₀.₅Ga₀.₅As": {"under the valence edge": ["HSE06", "HISS", "TASK", "r²SCAN"]}, "in_HSE06": {"both_charges_can_be_the_lowest": false, "mass_weighted_distortion_angstrom_root_u": 19.7, "note": "The two charges differ in their bonds, so the distortion and any relaxation energy include that rebonding, which may have a barrier.", "from the edges of In₀.₅Ga₀.₅As, eV": {"over_valence": -1.43, "under_conduction": 1.95}, "from the edges of amorphous Al₂O₃, eV": {"over_valence": 0.68, "under_conduction": 4.76}}}], "U = E(q+1) + E(q−1) − 2E(q), in eV, by q": {"+1": {"HSE06": -2.2, "HISS": -2.51, "TASK": -2.58, "r²SCAN": -1.83}}, "charge_states": [{"charge": "+2", "formation_energy_eV": {"HSE06": 5.83, "HISS": 5.75, "r²SCAN": 6.66}, "in_HSE06": {"net_spin_moment_mu_B": 0, "atoms": [{"atom": "As263", "bonds_angstrom": {"O160": 1.651, "O131": 1.687, "O189": 1.702, "O229": 1.758}, "bond_angles_degrees": [97.5, 102.5, 103.5, 111.7, 112.3, 126.9], "iao_charge": 2.04}, {"atom": "O131", "bonds_angstrom": {"As263": 1.687, "Al181": 1.784}, "bond_angles_degrees": [120.8], "iao_charge": -0.82, "iao_charge_in_the_clean_stack": -0.89}, {"atom": "Al151", "bonds_angstrom": {"O185": 1.703, "O253": 1.725, "O129": 1.735, "O165": 1.836}, "bond_angles_degrees": [85.7, 86.9, 103.0, 106.4, 115.1, 141.8], "iao_charge": 1.35, "iao_charge_in_the_clean_stack": 1.31}, {"atom": "O160", "bonds_angstrom": {"As263": 1.651, "Al244": 1.993}, "bond_angles_degrees": [125.0], "iao_charge": -0.76, "iao_charge_in_the_clean_stack": -0.9}, {"atom": "Al154", "bonds_angstrom": {"O132": 1.716, "O224": 1.753, "O150": 1.786, "O257": 1.81}, "bond_angles_degrees": [92.9, 99.0, 100.0, 105.4, 122.8, 140.2], "iao_charge": 1.35, "iao_charge_in_the_clean_stack": 1.3}, {"atom": "O191", "bonds_angstrom": {"Al168": 1.743, "Al148": 1.838, "Al244": 1.96}, "bond_angles_degrees": [94.4, 98.5, 130.6], "iao_charge": -0.92, "iao_charge_in_the_clean_stack": -0.9}], "new_bonds_angstrom": {"O131–As263": 1.69, "Al151–O165": 1.84, "O160–As263": 1.65, "O189–As263": 1.7, "O191–Al244": 1.96, "O229–As263": 1.76}, "broken_bonds_angstrom": {"O131–Al151": 2.91, "Al151–O160": 2.87, "Al154–O191": 2.62}, "largest_move_of_a_host_atom_angstrom": {"within 5 Å": 0.96, "beyond": 0.44}, "included_correction_for_periodic_images_eV": 0.26, "near_atoms_angstrom": {"As263": [0.2, -0.04, -0.35], "O160": [-0.67, -0.9, 0.76], "O189": [0.24, 1.66, -0.53], "O131": [1.74, -0.7, -0.24], "O229": [-0.27, -0.43, -2.0], "O132": [-2.2, 1.12, 0.55], "Al244": [-2.65, -0.81, 0.98], "O204": [2.12, 1.68, 1.21], "Al181": [3.16, 0.16, -0.89], "O150": [-3.13, -0.83, -0.78], "Al208": [0.9, 3.09, 0.85], "Al170": [-0.97, 0.87, -3.1], "O194": [-0.71, 1.67, 2.85], "O253": [1.29, -0.67, 3.06], "Al130": [-0.54, -2.26, -2.51], "O139": [-0.68, -3.19, -1.04], "Al151": [1.43, -2.18, 2.24], "Al154": [-3.2, 0.95, -0.83], "O257": [-2.61, 1.22, -2.51], "O185": [0.5, -3.48, 1.67], "O129": [3.02, -2.55, 1.67], "O191": [-4.49, -0.17, 1.16], "O224": [-4.37, 2.25, -0.7], "O165": [1.28, -2.97, 3.89], "Al148": [-4.68, -0.77, 2.89], "Al168": [5.87, -0.8, 0.51]}}, "change of HSE06's formation energy in a cell of twice the area, eV": 0.0, "higher_forms_without_the_electronic_search": {"HSE06": [{"eV_higher": 0.35, "net_spin_moment_mu_B": 0, "new_bonds_angstrom": {"O131–As263": 1.87, "O132–As263": 1.95, "O160–As263": 1.71, "O189–As263": 1.69, "O229–As263": 1.74}}], "r²SCAN": [{"eV_higher": 0.2, "net_spin_moment_mu_B": 0, "new_bonds_angstrom": {"O131–As263": 1.88, "O132–As263": 1.97, "O160–As263": 1.72, "O189–As263": 1.7, "O229–As263": 1.75}, "broken_bonds_angstrom": {"O165–Al213": 2.62}}, {"eV_higher": 0.24, "net_spin_moment_mu_B": 0, "new_bonds_angstrom": {"O131–As263": 1.85, "O132–As263": 2.09, "O160–As263": 1.69, "O189–As263": 1.71, "O191–Al244": 1.96, "O229–As263": 1.76}, "broken_bonds_angstrom": {"Al154–O191": 2.57, "O165–Al213": 2.58}}, {"eV_higher": 0.27, "net_spin_moment_mu_B": 0, "new_bonds_angstrom": {"O131–As263": 1.74, "O159–Al223": 1.86, "O160–As263": 1.65, "Al181–O204": 1.93, "O189–As263": 1.71, "O191–Al244": 1.87, "Al218–O254": 2.01, "O229–As263": 1.75}, "broken_bonds_angstrom": {"O129–Al223": 2.94, "Al151–O160": 2.69, "Al154–O191": 2.6, "O159–Al188": 2.38, "O204–Al208": 2.78}}]}}, {"charge": "+1", "formation_energy_eV": {"HSE06": 6.6, "HISS": 6.94, "r²SCAN": 6.91}, "in_HSE06": {"net_spin_moment_mu_B": 1, "atoms": [{"atom": "As263", "bonds_angstrom": {"O189": 1.812, "O160": 1.826, "O229": 1.829, "O131": 1.942, "O132": 2.159}, "iao_charge": 1.65}], "new_bonds_angstrom": {"O131–As263": 1.94, "O132–As263": 2.16, "O160–As263": 1.83, "O189–As263": 1.81, "O229–As263": 1.83}, "largest_move_of_a_host_atom_angstrom": {"within 5 Å": 0.2, "beyond": 0.1}, "hirshfeld_spins": {"As263": 0.34, "O189": 0.18, "O160": 0.18, "O131": 0.09}, "hyperfine_couplings_MHz": [{"atom": "As263", "isotope": "As-75", "isotropic": 5183.8, "principal_values": [5098.9, 5132.7, 5319.9]}, {"atom": "O189", "isotope": "O-17", "isotropic": -116.8, "principal_values": [-186.2, -82.5, -81.8]}, {"atom": "O160", "isotope": "O-17", "isotropic": -81.4, "principal_values": [-152.2, -46.5, -45.6]}, {"atom": "O131", "isotope": "O-17", "isotropic": -54.9, "principal_values": [-86.4, -39.2, -39.1]}], "localised_orbitals": [{"eV": -0.79, "spin": "up", "filling": 1.0, "share_on_the_near_atoms": 0.7, "largest_shares": {"As263": 0.25, "O160": 0.12, "O189": 0.12, "O131": 0.07}}, {"eV": 1.37, "spin": "down", "filling": 0.0, "share_on_the_near_atoms": 0.85, "largest_shares": {"As263": 0.3, "O160": 0.16, "O189": 0.16, "O131": 0.08}}], "included_correction_for_periodic_images_eV": 0.07, "near_atoms_angstrom": {"As263": [-0.02, 0.26, -0.06], "O160": [-0.52, -1.22, 0.89], "O131": [1.68, -0.68, -0.05], "O229": [-0.34, -0.33, -1.76], "O189": [0.28, 1.96, -0.59], "O132": [-1.97, 1.03, 0.45], "Al151": [1.33, -1.77, 1.47], "Al244": [-2.31, -1.33, 0.95], "O204": [2.16, 1.72, 1.19], "Al181": [3.03, 0.21, -0.83], "Al170": [-1.04, 0.93, -2.89], "Al130": [-0.55, -2.16, -2.35], "O194": [-0.69, 1.6, 2.78], "O150": [-3.1, -1.08, -0.59], "O139": [-0.73, -3.17, -0.93], "Al208": [0.94, 3.16, 0.78], "Al154": [-3.45, 0.73, -0.47]}}, "change of HSE06's formation energy in a cell of twice the area, eV": -0.01, "higher_forms_without_the_electronic_search": {"r²SCAN": [{"eV_higher": 0.1, "net_spin_moment_mu_B": 1, "new_bonds_angstrom": {"O131–As263": 1.89, "O160–As263": 1.74, "Al181–O204": 1.94, "O189–As263": 1.95, "O191–Al244": 1.91, "Al218–O254": 2.05, "O229–As263": 1.86}, "broken_bonds_angstrom": {"Al151–O160": 2.44, "Al154–O191": 2.69, "O204–Al208": 2.83}}]}}, {"charge": "0", "formation_energy_eV": {"HSE06": 5.17, "HISS": 5.62, "r²SCAN": 5.34}, "in_HSE06": {"net_spin_moment_mu_B": 0, "atoms": [{"atom": "As263", "bonds_angstrom": {"O189": 1.803, "O131": 1.838, "O229": 2.083, "O160": 2.11}, "bond_angles_degrees": [76.4, 86.0, 90.0, 101.9, 106.9, 160.9], "iao_charge": 1.36}, {"atom": "Al148", "bonds_angstrom": {"O249": 1.736, "O191": 1.805, "O183": 1.849, "O261": 1.88, "O227": 2.221}, "iao_charge": 1.35, "iao_charge_in_the_clean_stack": 1.32}, {"atom": "O205", "bonds_angstrom": {"Al206": 1.763, "Al244": 1.77, "Al142": 1.785}, "bond_angles_degrees": [99.3, 103.6, 143.0], "iao_charge": -0.91, "iao_charge_in_the_clean_stack": -0.87}, {"atom": "Al154", "bonds_angstrom": {"O132": 1.719, "O224": 1.753, "O150": 1.781, "O257": 1.794}, "bond_angles_degrees": [92.0, 99.3, 101.3, 104.4, 131.3, 133.8], "iao_charge": 1.35, "iao_charge_in_the_clean_stack": 1.3}, {"atom": "O191", "bonds_angstrom": {"Al244": 1.759, "Al168": 1.778, "Al148": 1.805}, "bond_angles_degrees": [98.4, 114.4, 121.9], "iao_charge": -0.92, "iao_charge_in_the_clean_stack": -0.9}, {"atom": "O160", "bonds_angstrom": {"Al151": 1.859, "Al237": 1.913, "Al206": 1.976, "As263": 2.11}, "bond_angles_degrees": [89.7, 92.0, 103.7, 117.5, 120.7, 132.2], "iao_charge": -0.83, "iao_charge_in_the_clean_stack": -0.9}, {"atom": "Al244", "bonds_angstrom": {"O191": 1.759, "O205": 1.77, "O150": 1.811, "O243": 1.904, "O132": 2.061}, "iao_charge": 1.29, "iao_charge_in_the_clean_stack": 1.33}, {"atom": "O204", "bonds_angstrom": {"Al237": 1.802, "Al247": 1.847, "Al181": 1.869}, "bond_angles_degrees": [95.7, 96.8, 128.9], "iao_charge": -0.91, "iao_charge_in_the_clean_stack": -0.88}], "new_bonds_angstrom": {"O131–As263": 1.84, "Al148–O227": 2.22, "Al157–O253": 1.88, "O160–Al206": 1.98, "O160–Al237": 1.91, "O160–As263": 2.11, "O165–Al213": 1.92, "Al181–O204": 1.87, "O189–As263": 1.8, "O191–Al244": 1.76, "Al218–O254": 1.91, "Al220–O228": 2.0, "O229–As263": 2.08}, "broken_bonds_angstrom": {"Al148–O205": 3.08, "Al154–O191": 3.07, "O160–Al244": 3.69, "O204–Al208": 2.94, "Al206–O254": 3.03}, "largest_move_of_a_host_atom_angstrom": {"within 5 Å": 1.72, "beyond": 0.71}, "included_correction_for_periodic_images_eV": -0.01, "near_atoms_angstrom": {"As263": [0.0, 0.0, 0.0], "O189": [0.35, 1.74, -0.3], "O131": [1.6, -0.9, -0.14], "O229": [-0.19, -0.32, -2.05], "O160": [0.62, -0.22, 2.0], "O132": [-2.38, 1.24, 0.74], "Al151": [1.53, -1.8, 1.61], "O204": [2.61, 1.21, 0.97], "Al181": [3.06, 0.28, -0.59], "O139": [-0.69, -2.97, -0.91], "Al130": [-0.38, -2.07, -2.39], "Al244": [-2.93, -0.71, 1.14], "O194": [-0.58, 1.9, 2.67], "Al170": [-0.97, 0.89, -3.06], "Al208": [0.5, 3.24, 0.82], "O150": [-3.31, -0.65, -0.63], "Al154": [-3.17, 1.11, -0.78], "O205": [-2.14, -0.41, 2.69], "Al206": [-0.67, 0.24, 3.42], "Al237": [2.26, 0.56, 2.61], "O257": [-2.63, 1.28, -2.48], "O243": [-2.81, -2.55, 1.62], "Al142": [-2.27, -2.05, 3.4], "O191": [-4.59, -0.3, 1.55], "Al247": [4.32, 1.8, 1.36], "O224": [-4.38, 2.38, -0.74], "Al168": [5.88, -0.86, 0.57], "O261": [5.39, -1.68, 2.06], "O249": [-4.03, -1.94, 4.03], "Al148": [-5.14, -0.92, 3.16], "O183": [-5.34, 0.75, 3.92], "O227": [4.93, -1.37, 4.41]}}, "higher_forms_without_the_electronic_search": {"r²SCAN": [{"eV_higher": 1.72, "net_spin_moment_mu_B": 0, "new_bonds_angstrom": {"O131–As263": 2.07, "O160–As263": 1.73, "Al181–O204": 1.92, "O189–As263": 2.24, "O191–Al244": 1.9, "Al218–O254": 2.05, "O229–As263": 1.99}, "broken_bonds_angstrom": {"Al151–O160": 2.66, "Al154–O191": 2.76, "O204–Al208": 2.93}}, {"eV_higher": 1.76, "net_spin_moment_mu_B": 0, "new_bonds_angstrom": {"O131–As263": 2.15, "O132–As263": 2.21, "O160–As263": 1.98, "O189–As263": 1.9, "O229–As263": 1.95}, "broken_bonds_angstrom": {"O132–Al244": 2.55}}]}}], "to_add_to_HSE06's_formation_energies_eV": {"with Al from amorphous Al₂O₃ that is in equilibrium with the element O": -7.49}, "charges_tried_and_not_held": {"HSE06": {"−1": "the charge or a change of bonds went elsewhere in the stack"}, "r²SCAN": {"−1": "the charge or a change of bonds went elsewhere in the stack"}}, "agreement_of_the_functionals": {"formation_energies_of_one_sign": "3 of 3"}, "run_times": ["r²SCAN relaxation in our DFT code, 10 runs (262 atoms): 176 to 1,812 s each on 16 vCPUs (AMD EPYC, AMD EPYC 9755, Intel Xeon, Intel Xeon 6975P-C, Intel Xeon Platinum 8259CL, Intel Xeon Platinum 8488C).", "search of the defect's forms with the learned potential PET-MAD, 2 runs (262 atoms): 242 to 365 s each on 16 vCPUs (AMD EPYC).", "r²SCAN single point with a search for lower states in our DFT code (262 atoms): 114 s on 32 vCPUs (AMD EPYC).", "r²SCAN rough single points on the proposed forms in our DFT code, 7 runs (262 atoms): 71 to 269 s each on 16 vCPUs (AMD EPYC, AMD EPYC 9755, Intel Xeon 6975P-C).", "relaxations with a learned potential, and not DFT, 5 runs (262 atoms): 13 to 27 s each on one shared H100.", "r²SCAN single point with a search for lower states in our DFT code, 4 runs (262 atoms): 15 to 19 s each on one H100.", "r²SCAN relaxation in our DFT code, 15 runs (262 atoms): 14 to 32 s each on one H100.", "HSE06 relaxation in our DFT code (262 atoms): 330 s on 32 vCPUs (AMD EPYC).", "HSE06 single point with a search for lower states in our DFT code (262 atoms): 55 s on one H200.", "HSE06 relaxation in our DFT code, 9 runs (262 to 524 atoms): 21 to 130 s each on one H100.", "HSE06 single point with a search for lower states in our DFT code, 4 runs (262 atoms): 55 to 230 s each on one H100.", "HISS single point with a search for lower states in our DFT code, 4 runs (262 atoms): 70 to 74 s each on one H100.", "TASK single point with a search for lower states in our DFT code, 3 runs (262 atoms): 15 to 19 s each on one H100.", "TASK single point with a search for lower states in our DFT code (262 atoms): 143 s on 32 vCPUs (AMD EPYC).", "HSE06 relaxation in our DFT code (524 atoms): 81 s on one H200."]}